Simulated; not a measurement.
{"formula": "Tm3Fe4Ge4", "space_group": "Immm", "property": "surface energy and work function", "of": {"face": "(0 0 1)", "terminations": ["TmGe2, with Tm at 1.71 Å beneath it as cut", "Tm, with 2 Fe at 0.61 Å beneath it as cut"]}, "method": {"name": "r²SCAN on a slab", "program": "our DFT code", "known_error": "In our r²SCAN tests on four faces of Fe and Ni, work functions were 0.25 to 1.0 eV too low, and Fe's mean surface energy matched measurement; other magnets' are untested."}, "notes": ["The slab was started in the crystal's magnetic order, and no other was tried at the face.", "The surface stress is rough: in our test on one face of a metal, it went from 0.8 to 1.9 N/m with the mesh and the thickness.", "The moments are sizes, for each element's outermost atoms, however deep those lie. Each is within a sphere whose radius is about 0.4 of its atom's shortest bond, so a change in that bond at the face changes the value by that alone.", "The cut breaks 17.8 Tm–Ge (2.99 to 3.00 Å), 14.3 Tm–Fe (3.33 Å), 7.1 Fe–Ge (2.47 Å) and 3.6 Tm–Tm (3.42 Å) bonds per nm², for the two new faces together.", "The slab's two sides differ, so its energy and stress are their means, and any pair of numbers is in the order of the terminations.", "The slab is bare and stoichiometric. A learned potential (PET-OMat) chose its cut and starting positions, from which r²SCAN relaxed it, with its middle held. A reconstruction may have been missed, and no other thickness was tried.", "The remaining notes are on the crystal's structure and ground state.", "Tm is calculated as trivalent, with its 4f electrons held in the core, so their moment and levels are left out. Its PAW file is pslibrary's, regenerated with an added f projector that was set by agreement with VASP.", "r²SCAN puts the magnetic metals Cr, Fe and Co too low in energy beside many of their compounds, so one that has been made can seem unstable, most of all where that element is among its competing phases.", "r²SCAN can give a metal moments that are too large, or that the real one lacks, and can choose the wrong order."], "structure": {"cell": {"a": 4.139, "b": 6.775, "c": 13.409}, "sites": [["Tm", "2a", 0, 0, 0], ["Tm", "4j", 0.5, 0, 0.3725], ["Fe", "8l", 0, 0.3218, 0.3273], ["Ge", "4h", 0, 0.1952, 0.5], ["Ge", "4i", 0, 0, 0.2227]], "relaxed_in": "r²SCAN", "starting_structure": "a calculated one from the Materials Project", "slab": {"atoms": 44, "thickness_A": 13.4, "surface_cell": {"a": 7.94, "b": 7.94, "gamma": 62.8}}}, "values": {"mean_surface_energy_J_per_m2": 1.58, "work_function_eV": [4.37, 3.07], "mean_tensile_surface_stress_averaged_over_directions_N_per_m": 0.9, "outer_atoms_move_out_from_slab_middle_A": [{"Ge": -0.04, "Tm": -0.08}, {"Tm": -0.04}], "moment_within_spheres_of_topmost_atoms_μB": [{"Fe": 2.69}, {"Fe": 2.5}], "their_moment_within_spheres_in_the_crystal_μB": [{"Fe": 2.62}, {"Fe": 2.62}]}, "ground_state": {"method": "r²SCAN", "program": "our DFT code", "energy_above_hull_meV_per_atom": 26, "magnetic_order_without_4f_moments": "antiferromagnetic"}, "run_times": {"this_property": ["The learned potential PET-OMat, first guess at the structure, which DFT may not use (22 atoms): 7 s on 4 vCPUs (Intel Xeon).", "The learned potential PET-OMat, screening and relaxations of candidate slabs, 3 runs (at most 96 atoms): from 88 s (1 face) to 5.4 min (10 faces) on 16 vCPUs, summing to 8.8 min.", "Our DFT code, r²SCAN relaxation in a fixed cell, 4 runs (spin-polarised, cell with vacuum): from 4.7 min (44 atoms, 25 k-points, 6 steps) to 23 min (66 atoms, 15 k-points, 17 steps) on 16 vCPUs, summing to 56 min.", "Our DFT code, r²SCAN single point, 7 runs (spin-polarised): from 3.0 min (22 atoms, 595 k-points) to 25 min (66 atoms, 35 k-points, cell with vacuum) on 16 vCPUs (Intel Xeon), summing to 78 min.", "Together these used 38 vCPU-hours.", "These runs were for 4 cuts of its faces together."]}}